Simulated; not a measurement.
{"formula": "Zr2TiPd4As4", "space_group": "Pm", "property": "surface energy and work function", "of": {"face": "(0 0 1)", "terminations": ["half a plane of As, with Zr at 1.50 Å beneath it as cut", "half a plane of As, with Pd at 0.41 Å, Pd at 1.33 Å, As at 1.76 Å and Ti at 2.27 Å beneath it as cut"]}, "method": {"name": "r²SCAN on a slab", "program": "dft", "known_error": "In our r²SCAN tests, work functions were 0.2 eV too low on average and up to 0.7 (37 faces of 16 crystals), and five elements' mean surface energies within 21% of measurement; compounds' are untested."}, "notes": ["The surface stress is rough: in our test on one face of a metal, it went from 0.8 to 1.9 N/m with the mesh and the thickness.", "The cut leaves half of one plane on each side, and a face that ends in a whole plane can have very different values.", "The cut breaks 11.9 Pd–As (2.49 to 2.77 Å), 11.9 Zr–Pd (2.90 to 2.97 Å), 4.0 Zr–As (2.91 Å) and 2.0 Ti–As (2.54 Å) bonds per nm², for the two new faces together.", "The slab's two sides differ, so its energy and stress are their means, and any pair of numbers is in the order of the terminations.", "The slab is bare and stoichiometric. A learned potential (PET-OMat) chose its cut and starting positions, from which r²SCAN relaxed it, with its middle held. A reconstruction may have been missed, and no other thickness was tried."], "structure": {"cell": {"a": 6.513, "b": 3.885, "c": 7.672, "beta": 90.69}, "sites": [["Zr", "1a", 0, 0, 0], ["Zr", "1b", 0.0837, 0.5, 0.3805], ["Ti", "1a", 0.5043, 0, 0.8716], ["Pd", "1a", 0.3985, 0, 0.2584], ["Pd", "1a", 0.9065, 0, 0.6294], ["Pd", "1b", 0.1805, 0.5, 0.7498], ["Pd", "1b", 0.6886, 0.5, 0.1276], ["As", "1a", 0.3263, 0, 0.5758], ["As", "1a", 0.794, 0, 0.3164], ["As", "1b", 0.296, 0.5, 0.0606], ["As", "1b", 0.7615, 0.5, 0.8051]], "relaxed_in": "r²SCAN", "starting_structure": "a calculated one from the Open Quantum Materials Database", "slab": {"atoms": 44, "thickness_A": 15.3, "surface_cell": {"a": 7.58, "b": 7.58, "gamma": 61.6}}}, "values": {"mean_surface_energy_J_per_m2": 1.38, "work_function_eV": [4.83, 4.81], "mean_tensile_surface_stress_averaged_over_directions_N_per_m": 0.6, "outer_atoms_move_out_from_slab_middle_A": [{"As": -0.09}, {"As": -0.18}]}, "ground_state": {"method": "r²SCAN", "program": "dft", "energy_above_hull_meV_per_atom": 0, "magnetic_order": "none"}, "notes_on_the_results": {"notes": ["Another cut of this face gives 1.46 J/m², as the mean of its two sides."]}, "run_times": {"this_property": ["The learned potential PET-OMat, first guess at the structure, which DFT may not use (11 atoms): 10 s on 4 vCPUs (AMD EPYC).", "The learned potential PET-OMat, screening and relaxations of candidate slabs, 3 runs (at most 112 atoms): from 50 s (1 face) to 5.2 min (14 faces) on 16 vCPUs, summing to 7.5 min.", "r²SCAN relaxation in a fixed cell, 6 runs (cell with vacuum): from 37 s (22 atoms, 60 k-points, 6 steps) to 8.7 min (66 atoms, 20 k-points, 11 steps) on 16 vCPUs, summing to 19 min.", "r²SCAN single point, 12 runs: from 31 s (22 atoms, 112 k-points, cell with vacuum) to 6.8 min (66 atoms, 42 k-points, cell with vacuum) on 16 vCPUs, summing to 20 min.", "Together these used 12 vCPU-hours.", "These runs were for 6 cuts of its faces together."]}}